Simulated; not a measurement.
{"material": "amorphous Zr₂Al₂O₇", "defect": "interstitial Na", "method": "These results are calculated by density functional theory, in the hybrid HSE06 unless a key names another functional. The film is modelled by 6 periodic cells, with no surface, which were chosen from 8 for a low energy and a wide gap. First the learned potential PET-MAD-S 1.6 quenched them from the melt at about 60 K/ps, with springs to keep hot anions from pairing. r²SCAN then aged each by keeping whichever of over 100 local disturbances lowered it, and r²SCAN+rVV10 relaxed it to zero stress. Plain r²SCAN then relaxed its atoms once more. Each site is a random hollow of a cell. The film only relaxes about the defect, and isn't melted or annealed with it, so an impurity that was there during growth may be bonded otherwise. The search can move the defect by a bond or more, and to another place at each charge. Our plane-wave PAW DFT code relaxed each charge at fixed volume and spin, first in r²SCAN (500 eV) from distorted starts and from the neighbouring charges' structures, and then in HSE06 (450 eV) from the best of those, at Γ. Spin–orbit coupling and zero-point motion are left out. Charged cells have Kumagai and Oba's correction, and vertical levels that of Gake et al., both in our own code, with the film's dielectric constants from perturbation theory in r²SCAN, at Γ in one to three of its cells.", "known_error": "In our tests, mostly on vacancies, H and main-group guests in oxides and nitrides, a site's thermodynamic level in HSE06 moved by 0.05 eV in VASP at the same structures (root mean square), by 0.2 in a cell four times as large, and by 0.2 with 60% more starts, which moved a mean of six sites by 0.1. Most hardly moved, and a few by 1 eV or more. Those starts moved HSE06's vertical levels by 0.4 eV, and formation energies in both HSE06 and r²SCAN by 0.2, apart from two sites in Si₃N₄. Where we compared them, HSE06's gaps of such cells lay from about 1.5 eV under measured ones (SiO₂ and AlN) to about 1 over (Nb₂O₅), so whether a level near an edge is in a real film's gap isn't settled.", "check_against_measurements": "In HSE06, eleven vertical levels in amorphous oxides were 0.9 eV from measured absorption, photoemission and detrapping energies (root mean square), which misses our bar of 0.6, though an absorption also has the attraction that these leave out. The error in a change was 1.2 eV, against 2.1 for predicting none. HSE06's thermodynamic levels in two silicate glasses failed against redox potentials in melts: under 80% of pairs were in order, and changes were worse than predicting none. A melt compensates each charge and these cells don't, and the errors follow the defect's charge, by about 1 eV for each unit.", "definitions": "A level is the Fermi level at which two relaxed charges are equal in energy, whatever barrier lies between them. A vertical level keeps the atoms of its first charge, and has no attraction between electron and hole. Each method's edges are its own highest filled and lowest empty levels of the same cell with nothing added. They can be tail states, and they and the film's own traps can lie on the miscoordinated atoms that a fast quench leaves. U is the level at which a charge gains an electron less that at which it loses one. It is given only at sites where every carrier is on or beside the defect, and the spin on the Na changes in both steps with no bond between anions made or broken, so its mean needn't be the difference of the mean levels. A carrier counts as spread if under about half of it lies in a sphere of 15 atoms' volume. So small a cell can't hold a shallow, hydrogen-like state. A state with no unpaired electron is spin-restricted. Each method has its own state of each charge, which is the lowest that it found, except that one with a spread carrier has to be 0.7 eV lower to count, and one with a carrier trapped elsewhere 0.5 eV. Charges that weren't tried can be lower, as the film itself can trap further carriers. A bond is any contact within 0.45 Å of the covalent radii's sum that no third atom bridges at over 80°. Formation energies have the Fermi level at the method's own valence edge, and exchange atoms with bcc Na. They leave out what the glass itself gained, where undoing the defect shows a gain. If the Na held all the change, its formal valence would be the charge. An atom's spin or share is that in its Voronoi cell.", "charges_tried": ["+1", "0"], "site": "6 of 6", "place_angstrom": [0.25, 2.11, 6.07], "the_host_cells_atoms_by_number_of_bonds_in_r2scan": {"Al": {"4": 12, "5": 7, "6": 1}, "O": {"2": 2, "3": 62, "4": 5, "5": 1}, "Zr": {"5": 2, "6": 11, "7": 6, "8": 1}}, "structure_before_relaxing_made_from_the_r2scan_host": {"lattice_angstrom": [[11.048, -0.117, -0.36], [-0.117, 11.041, 0.111], [-0.36, 0.111, 11.042]], "positions_angstrom": {"Al1": [9.02, 8.22, 4.74], "Al2": [2.65, 10.62, 2.35], "Al3": [5.67, 11.03, 6.75], "Al4": [3.94, 6.44, 6.28], "Al5": [9.62, 8.71, 8.34], "Al6": [8.91, 4.61, 0.63], "Al7": [7.13, 10.67, 3.68], "Al8": [0.46, 10.47, 6.82], "Al9": [2.37, 8.99, 0.42], "Al10": [9.7, 0.18, 9.19], "Al11": [9.42, 9.19, 0.56], "Al12": [5.94, 4.72, 7.82], "Al13": [8.61, 5.56, 3.72], "Al14": [2.95, 0.6, 6.79], "Al15": [5.96, 3.73, -0.02], "Al16": [3.17, 3.67, 6.39], "Al17": [4.29, 1.49, 4.34], "Al18": [1.43, 1.29, 10.84], "Al19": [8.94, 4.15, 6.28], "Al20": [6.25, 3.6, 3.49], "O21": [9.26, 1.82, 7.86], "O22": [4.35, 4.64, -0.03], "O23": [7.74, 8.59, 0.64], "O24": [0.22, 1.42, 3.34], "O25": [2.82, 5.28, 5.41], "O26": [0.23, 1.05, 9.61], "O27": [1.49, 5.88, 9.6], "O28": [1.78, 10.68, 0.77], "O29": [10.72, 8.59, 4.51], "O30": [8.55, 9.6, 3.78], "O31": [1.68, 7.55, 1.0], "O32": [3.62, 2.22, 7.44], "O33": [5.72, 3.59, 1.79], "O34": [7.41, 3.96, 7.15], "O35": [0.45, 3.9, 3.93], "O36": [10.13, 4.37, 7.55], "O37": [9.65, 5.37, 5.15], "O38": [1.59, 2.4, 1.07], "O39": [5.91, 9.32, 3.54], "O40": [2.02, 10.0, 6.14], "O41": [4.87, 10.57, 10.47], "O42": [3.09, 2.7, 4.82], "O43": [5.23, 8.0, 10.44], "O44": [5.68, 3.58, 9.15], "O45": [5.26, 7.21, 1.98], "O46": [4.41, 4.82, 7.06], "O47": [6.75, -0.06, 1.81], "O48": [1.39, 3.78, 6.79], "O49": [5.86, 2.08, 4.12], "O50": [8.96, 2.95, 1.48], "O51": [6.36, 1.15, 7.88], "O52": [6.65, 2.02, -0.24], "O53": [7.15, 5.06, 0.29], "O54": [8.7, 8.13, 6.46], "O55": [7.9, 3.97, 3.88], "O56": [1.0, 6.65, 3.8], "O57": [8.74, 3.92, 9.99], "O58": [5.43, 5.19, 3.74], "O59": [5.74, 6.82, 6.0], "O60": [4.36, 0.34, 5.65], "O61": [9.51, 10.76, 1.37], "O62": [3.49, 7.51, 7.73], "O63": [1.48, 9.86, 3.4], "O64": [1.16, 7.09, 6.46], "O65": [2.97, 2.02, 10.27], "O66": [9.52, 2.61, 5.52], "O67": [2.39, 8.85, 9.79], "O68": [6.97, 10.97, 5.52], "O69": [7.81, 7.06, 4.05], "O70": [10.34, 8.38, 1.8], "O71": [2.74, 4.47, 2.14], "O72": [0.64, 3.54, 9.71], "O73": [1.23, 1.02, 7.15], "O74": [7.97, 8.18, 8.98], "O75": [3.69, 7.66, 4.8], "O76": [0.21, 9.27, 8.04], "O77": [6.46, 6.23, 8.55], "O78": [0.48, 5.0, 0.7], "O79": [8.52, 1.05, 3.35], "O80": [5.72, 9.39, 7.47], "O81": [10.39, -0.08, 5.23], "O82": [10.4, 7.07, 8.55], "O83": [3.71, 9.41, 1.6], "O84": [3.69, 10.89, 8.27], "O85": [8.41, 0.96, 10.11], "O86": [9.07, 6.34, 10.84], "O87": [3.33, 1.05, 2.92], "O88": [9.8, 9.58, 10.03], "O89": [9.45, 5.4, 2.22], "O90": [9.04, 10.43, 7.76], "Zr91": [1.86, 2.72, 3.06], "Zr92": [5.63, 7.43, 3.99], "Zr93": [5.73, 9.27, 1.1], "Zr94": [1.75, 8.39, 4.85], "Zr95": [8.14, 1.14, 1.0], "Zr96": [4.26, 9.05, 9.01], "Zr97": [6.95, 7.81, 7.28], "Zr98": [9.71, 2.69, 3.41], "Zr99": [2.29, 4.18, 0.01], "Zr100": [0.23, 2.64, 8.04], "Zr101": [0.19, 6.7, 1.95], "Zr102": [4.57, 1.44, 9.24], "Zr103": [10.38, 5.26, 9.42], "Zr104": [4.54, 5.3, 1.92], "Zr105": [7.62, 2.53, 8.98], "Zr106": [0.82, 5.32, 5.46], "Zr107": [10.43, 10.3, 3.2], "Zr108": [8.82, 0.69, 6.12], "Zr109": [1.4, 7.54, 8.45], "Zr110": [7.1, 7.05, 10.41], "Na111": [0.25, 2.11, 6.07]}}, "gap_in_hse06_ev": 5.43, "gap_in_r2scan_ev": 4.22, "levels": [{"charges": "+1/0", "above_valence_edge_in_hse06_ev": 4.62, "below_conduction_edge_in_hse06_ev": 0.81, "above_valence_edge_in_r2scan_ev": 3.71, "notes_on_hse06": ["Here a carrier lies mainly on the film's atoms beyond the defect's first neighbours at charge 0, in a trap that the film has anyway or that the defect made."]}], "states_in_hse06": [{"charge": "+1", "unpaired_electrons": 0, "lowest_of_the_charges_tried_at_fermi_levels": "below 4.62 eV", "formation_energy_in_r2scan_ev": -2.98, "correction_included_in_hse06_ev": 0.22, "bonds_of_the_added_Na": "O at 2.17, O at 2.23, O at 2.31, O at 2.31, O at 2.35, O at 2.41, O at 2.44 Å", "unpaired_electrons_tried_in_either_method": [0], "starts": {"HSE06": 1, "r²SCAN": 7}, "largest_force_ev_per_angstrom": 0.037, "relaxed_positions_of_atoms_that_moved_over_0.15_angstrom": {"Zr98": [9.62, 2.79, 3.29], "Na111": [0.78, 1.95, 5.38]}}, {"charge": "0", "unpaired_electrons": 1, "carriers": "some trapped elsewhere in the film", "lowest_of_the_charges_tried_at_fermi_levels": "above 4.62 eV", "formation_energy_in_r2scan_ev": 0.73, "bonds_of_the_added_Na": "O at 2.17, O at 2.23, O at 2.30, O at 2.31, O at 2.33, O at 2.42, O at 2.44 Å", "atoms_with_most_spin": [{"atom": "Zr92", "spin": 0.35, "from_the_added_atom_angstrom": 7.5, "bonds": "O at 2.03, O at 2.10, O at 2.13, O at 2.15, O at 2.26, O at 2.30 Å"}, {"atom": "Zr97", "spin": 0.28, "from_the_added_atom_angstrom": 7.3, "bonds": "O at 2.01, O at 2.01, O at 2.04, O at 2.07, O at 2.12 Å"}], "other_minima": [{"uncorrected_energy_over_this_in_hse06_ev": 0.07, "unpaired_electrons": 1}, {"uncorrected_energy_over_this_in_hse06_ev": 0.3, "unpaired_electrons": 1}], "unpaired_electrons_tried_in_either_method": [1], "starts": {"HSE06": 3, "r²SCAN": 14}, "largest_force_ev_per_angstrom": 0.006, "relaxed_positions_of_atoms_that_moved_over_0.15_angstrom": {"O42": [2.96, 2.61, 4.86], "O46": [4.3, 4.77, 7.19], "O59": [5.7, 6.58, 6.07], "O90": [9.18, 10.46, 7.7], "Zr91": [1.93, 2.8, 2.94], "Zr92": [5.67, 7.45, 4.15], "Zr98": [9.66, 2.76, 3.27], "Na111": [0.8, 1.93, 5.38]}}]}